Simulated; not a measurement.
{"molecule": "Cu(O2CH)2", "what": "The cross section and rate for the ionisation of bis(formato)copper by electrons, with its polarisability, in the gas", "formula": "C2H2CuO4", "ligands": {"O2CH": "formato"}, "about": "Each species is calculated as one molecule in vacuum, in its lowest form found. Molecules are chosen to fill series, and some have never been made.", "series": ["The ions of M(O2CH)2, in the gas", "The ions of CuX2, in the gas"], "method": {"structure": "The lowest form found of the neutral, a doublet, from starts that the learned potential OrbMol-v2 proposed. It was relaxed in ωB97X-D3(BJ), in PySCF.", "cross_section": "The binary-encounter-Bethe (BEB) model of Kim and Rudd (Phys. Rev. A 50, 3954), a formula with no fitted constant, on the binding and kinetic energies of Hartree–Fock orbitals from PySCF 2.15.1. Those are in def2-TZVP. The level with the largest share (67%) of the orbital that ωB97X-D3(BJ)'s ion lacks is moved to ωB97M-V's vertical ionisation energy, as is any that lies above that, and the others keep Hartree–Fock's energies, which are often too deep. The rates depend strongly on those levels, so they're rougher than the peak. It's the total over all the ions that a collision gives, but leaves out excitation followed by autoionisation. Orbitals of like energies are listed together. Atoms beyond Ne have that basis uncontracted, and SBKJC core potentials, after Huo and Kim (Chem. Phys. Lett. 319, 576). Ionisation from those cores is left out.", "on_G₀W₀'s_levels": "The same sum, on ωB97X-D3(BJ)'s orbitals in that basis, with their binding energies from PySCF's G₀W₀ (density-fitted, by analytic continuation), and with no level moved. Each estimates a band of the photoelectron spectrum, without spin–orbit coupling, though beyond about 20 eV a real band often breaks up into satellites. Levels that DFT puts deeper than 40 eV only keep DFT's energies, and are marked so. A level's make-up is Löwdin's, in the free atoms' orbitals. Each spin has levels of its own, which only roughly stand for the ion's multiplets.", "dipole_and_polarisability": "ωB97M-V without its VV10 term, in PySCF, with all electrons in x2c-TZVPPall and diffuse functions. The polarisability is the electronic part alone, from the dipole in small static fields."}, "checks_against_measurements": ["On 1 measured peak cross section of a transition metal's compound, BEB on Hartree–Fock's levels is off by 0.30 Å² (2.0%), but that is too few to judge. BEB on G₀W₀'s levels is off by 9.7%.", "The rates, and the cross sections away from the peak, aren't checked.", "On 23 measured first photoelectron bands of transition metals' compounds (mostly closed shells), G₀W₀ is off by a mean of 0.25 eV (2.6%) and at most 0.7 eV, which passes the limit of 5% that was set beforehand. Their deeper levels aren't checked.", "On 16 measured polarisabilities (of hydrides, halides, three metallocenes and OsO4), ωB97M-V is off by a mean of 0.31 Å³ (3.6%), which passes the limit of 6% that was set beforehand, as do its trends. It had no case like this one, so this counts as unchecked."], "doubts": ["Some of these results are doubtful; see the notes after them."], "vertical_ionisation_energy_eV": {"ωB97M-V": 10.61, "PBE0-D3(BJ)": 10.35, "r²SCAN-D4": 9.69, "B2GP-PLYP-D3(BJ)": 9.86, "CCSD(T)": 10.39}, "Hartree–Fock_orbitals_[binding_eV,kinetic_eV,electrons]": [[12.9, 64.1, 4], [12.9, 88.1, 1, "moved to the ionisation energy"], [13.4, 66.3, 1], [13.7, 56.9, 2], [13.8, 68.4, 2], [14.6, 58.5, 2], [16.6, 91.0, 1], [16.8, 71.8, 1], [17.3, 46.2, 2], [17.7, 83.9, 1], [18.4, 194.1, 1], [18.5, 61.4, 3], [19.0, 120.2, 1], [19.1, 190.0, 1], [19.4, 264.5, 1], [19.7, 57.4, 2], [19.8, 226.0, 1], [20.3, 252.8, 1], [20.8, 261.0, 2], [21.5, 196.6, 1], [21.9, 218.3, 1], [23.1, 49.5, 3], [23.4, 56.6, 1], [23.8, 252.6, 1], [36.5, 77.7, 4], [39.9, 67.6, 4], [95.8, 138.1, 2], [98.2, 138.2, 2], [101.1, 139.6, 2], [145.7, 72.4, 1], [148.9, 72.9, 1], [310.1, 436.1, 4], [559.8, 794.4, 8]], "BEB_cross_section_Å²": {"12 eV": 0.0395, "15 eV": 0.47, "20 eV": 1.98, "30 eV": 5.25, "50 eV": 8.78, "70 eV": 10.2, "100 eV": 10.8, "200 eV": 9.77, "500 eV": 6.47, "1000 eV": 4.15}, "its_peak": {"eV": 106, "Å²": 10.8}, "BEB_rate_coefficient_for_Maxwellian_electrons_m³_per_s": {"kT = 2 eV": {"value": 6.9e-17, "with_the_methods'_highest_and_lowest_ionisation_energies": [6.9e-17, 8.4e-17]}, "kT = 3 eV": {"value": 8.1e-16, "with_the_methods'_highest_and_lowest_ionisation_energies": [8.1e-16, 9e-16]}, "kT = 5 eV": {"value": 7.4e-15, "with_the_methods'_highest_and_lowest_ionisation_energies": [7.4e-15, 7.7e-15]}, "kT = 10 eV": {"value": 5.1e-14, "with_the_methods'_highest_and_lowest_ionisation_energies": [5.1e-14, 5.2e-14]}}, "on_G₀W₀'s_levels": {"G₀W₀_levels_[binding_eV,kinetic_eV,electrons,make-up]": [[10.8, 123.0, 1, "83% O 2p"], [11.5, 67.5, 1, "98% O 2p"], [11.7, 88.2, 2, "92% O 2p"], [11.9, 65.2, 2, "99% O 2p"], [12.2, 68.8, 1, "98% O 2p"], [12.3, 59.1, 1, "77% O 2p"], [12.5, 98.2, 1, "77% O 2p, 20% Cu 3d"], [12.5, 139.6, 1, "40% Cu 3d, 38% O 2p"], [12.6, 59.4, 1, "76% O 2p"], [13.0, 109.2, 1, "49% O 2p, 25% Cu 3d"], [13.0, 236.9, 1, "81% Cu 3d"], [13.7, 231.4, 3, "81% Cu 3d"], [14.0, 195.4, 1, "64% Cu 3d"], [14.2, 255.2, 2, "91% Cu 3d"], [14.4, 200.3, 1, "70% Cu 3d"], [14.8, 149.6, 1, "52% O 2p, 31% Cu 3d"], [15.9, 46.2, 2, "62% O 2p, 36% C 2p"], [16.1, 78.5, 1, "50% O 2p, 29% C 2p"], [16.3, 93.6, 1, "46% O 2p, 26% Cu 3d"], [16.6, 71.9, 1, "69% O 2p"], [16.8, 62.1, 2, "77% O 2p"], [17.3, 154.6, 1, "52% Cu 3d, 38% O 2p"], [17.4, 61.2, 2, "59% O 2p"], [17.7, 81.9, 2, "51% O 2p"], [20.9, 47.3, 3, "25% C 2p, 21% O 2p"], [21.1, 47.7, 1, "24% O 2p, 24% C 2p"], [30.9, 79.3, 4, "68% O 2s, 27% C 2p"], [34.1, 68.2, 4, "54% O 2s, 24% C 2s"], [82.2, 137.5, 4, "100% Cu 3p", "DFT's"], [83.9, 138.3, 2, "100% Cu 3p", "DFT's"], [126.6, 72.2, 2, "99% Cu 3s", "DFT's"], [283.6, 435.5, 4, "99% C 1s", "DFT's"], [523.7, 793.8, 8, "100% O 1s", "DFT's"]], "BEB_cross_section_Å²": {"12 eV": 0.0539, "15 eV": 0.911, "20 eV": 3.02, "30 eV": 6.79, "50 eV": 10.8, "70 eV": 12.3, "100 eV": 12.9, "200 eV": 11.6, "500 eV": 7.74, "1000 eV": 4.97}, "its_peak": {"eV": 104, "Å²": 12.9}, "BEB_rate_coefficient_for_Maxwellian_electrons_m³_per_s": {"kT = 2 eV": 1.2e-16, "kT = 3 eV": 1.3e-15, "kT = 5 eV": 1.1e-14, "kT = 10 eV": 6.7e-14}, "agreement": "Its first level, at 10.77 eV, is 2% above ωB97M-V's vertical ionisation energy. Its peak is 19% above that on Hartree–Fock's levels, and its rate at kT = 3 eV is 63% above theirs."}, "in_ωB97M-V": {"dipole_moment_D": 0.0, "mean_polarisability_Å³": 8.71}, "atoms_in_ωB97X-D3(BJ)_Å": "Cu 0.000 0.000 0.000; O -0.131 -0.317 -1.958; C 0.982 0.270 -2.067; O 1.548 0.708 -1.027; H 1.449 0.398 -3.051; O -1.548 -0.709 1.027; C -0.981 -0.271 2.067; O 0.131 0.316 1.958; H -1.448 -0.400 3.051", "notes_on_the_results": {"doubts": ["CCSD(T) is unsure, since its triples move it by 0.73 eV for the vertical ionisation energy.", "In ωB97M-V, Cu(O2CH)2⁺ at the neutral's structure is a mixture of spins (⟨S²⟩ is 0.36, against 0.00 for a pure singlet), and no energy is corrected for that."]}, "run_times": ["ωB97X-D3(BJ) relaxations of a neutral species, with its vibrations, and its single points in four functionals and with spin–orbit coupling, and its ions at that structure, its Hartree–Fock orbitals and its dipole in small fields, in PySCF (9 atoms): 1,052 s on 8 vCPUs (AMD EPYC).", "ωB97X-D3(BJ) single points of a neutral and its cation, with the neutral's Hartree–Fock orbitals and G0W0 levels, in PySCF (9 atoms): 382 s on 4 vCPUs (Intel Xeon)."]}